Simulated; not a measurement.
{"formula": "Nb6C5", "space_group": "C2/m", "property": "plasma frequency and Fermi velocity", "method": {"name": "r²SCAN", "program": "The DFT code and BoltzTraP2 26.3.1", "known_error": "In our tests on 28 metals, its plasma frequencies missed the measured ones by 13% in the median and were mostly too high, most of all in the magnets Fe and FeSn, at 1.7 and 2.6 times the measured."}, "notes": ["BoltzTraP2 interpolated the bands from 1241 irreducible k-points. The sums over the Fermi surface are at 300 K, without spin–orbit coupling. The plasma frequency is Drude's, unscreened. All electrons are taken to have one mean free path λ, which isn't calculated. Correlations that make electrons heavier are left out."], "caution": "The crystal's structure or ground state is in some doubt; see the notes after the results.", "structure": {"cell": {"a": 5.489, "b": 9.495, "c": 5.479, "beta": 109.68}, "sites": [["Nb", "4i", 0.2358, 0, 0.7644], ["Nb", "8j", 0.2404, 0.1765, 0.2466], ["C", "2a", 0, 0, 0], ["C", "4g", 0, 0.3332, 0], ["C", "4h", 0, 0.1647, 0.5]], "relaxed_in": "r²SCAN", "starting_structure": "a measured one from the Crystallography Open Database"}, "values": {"plasma_frequency_eV": 3.73, "rms_fermi_velocity_1e5_m_per_s": 4.25, "resistivity_times_mean_free_path_1e-16_ohm_m2": 16.5, "lowest_plasma_frequency_eV": 3.32, "highest_plasma_frequency_eV": 4.05, "resistivity_times_mean_free_path_along_best_axis_1e-16_ohm_m2": 14.2, "resistivity_times_mean_free_path_along_worst_axis_1e-16_ohm_m2": 20.3}, "ground_state": {"method": "r²SCAN", "program": "dft", "energy_above_hull_meV_per_atom": 0, "magnetic_order": "none"}, "notes_on_the_results": {"notes": ["The plasma frequency is 4.05 eV at 12° from a, 3.77 along b and 3.32 at 12° from the normal to the ab plane, with a root mean square of 3.73.", "The resistivity times λ is 14.2 × 10⁻¹⁶ Ω m² at 12° from a, 16.1 along b and 20.3 at 12° from the normal to the ab plane, with a harmonic mean of 16.5.", "The remaining notes are on the crystal's structure and ground state.", "Learned potentials relaxed some other structures of this formula and put them higher, and DFT didn't calculate them, so one may still be lower."]}, "run_times": {"this_property": ["r²SCAN single point with band energies, 5 runs (11 atoms, 7×7×7 k-mesh): from 7 s to 22 s (both of those: bands at 320 k-points) on 16 vCPUs (AMD EPYC), summing to 72 s.", "BoltzTraP2, band interpolation and Boltzmann transport, 3 runs (11 atoms, 4 bands): from 4 s (165 irreducible k-points) to 9 s (1,241 irreducible k-points) on 4 vCPUs (AMD EPYC), summing to 18 s.", "Together these used 20 vCPU-minutes."]}}